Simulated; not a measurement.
{"formula": "C5H12Br3Cu2N", "space_group": "P-1", "property": "refractive index and optical absorption", "method": {"name": "r²SCAN+rVV10 by independent particles, moved to HSE06's gap, without excitons, local fields, phonons or spin–orbit coupling", "program": "dft", "known_error": "In our tests on 54 crystals with direct gaps over 1.2 eV, it missed the refractive index measured below the gap by 3% on average, while Abbe numbers were about a quarter too high, and absorption near the edge was often only half the measured."}, "notes": ["Local fields would lower the index and the absorption most for light polarised perpendicular to its chains.", "The onsets share the error of HSE06's gap. In our tests on 80 compounds of Cu or Ag, HSE06 missed the measured gap by 0.35 eV on average, and was usually too narrow.", "The remaining notes are on the crystal's structure and ground state.", "r²SCAN binds monovalent Cu in halides too weakly against divalent Cu and the metal, by 0.3 to 0.5 eV for each Cu atom in our tests against measurement. So it makes the real CuCl, CuBr and CuI unstable, and halides with less Cu too stable.", "r²SCAN+rVV10 puts Cu's and Ag's filled d levels too high, so such a compound's gap is typically 0.6 to 1.1 eV too narrow, and can close."], "structure": {"cell": {"a": 6.245, "b": 8.168, "c": 10.488, "alpha": 74.66, "beta": 88.91, "gamma": 84.34}, "sites": [["N", "2i", 0.1877, 0.271, 0.2285], ["H", "2i", 0.0456, 0.1702, 0.5529], ["H", "2i", 0.0556, 0.8654, 0.6682], ["H", "2i", 0.0714, 0.647, 0.6685], ["H", "2i", 0.1035, 0.3075, 0.1405], ["H", "2i", 0.1971, 0.4508, 0.473], ["H", "2i", 0.2627, 0.071, 0.4819], ["H", "2i", 0.2292, 0.5249, 0.2173], ["H", "2i", 0.2762, 0.1575, 0.2279], ["H", "2i", 0.3887, 0.2983, 0.5711], ["H", "2i", 0.4387, 0.4164, 0.1462], ["H", "2i", 0.4353, 0.7541, 0.6307], ["H", "2i", 0.4481, 0.5346, 0.6404], ["Cu", "2i", -0.0287, 0.881, 0.1073], ["Cu", "2i", 0.4479, 0.1277, 0.9002], ["C", "2i", 0.0366, 0.2366, 0.3429], ["C", "2i", 0.1609, 0.1913, 0.472], ["C", "2i", 0.2999, 0.3323, 0.4778], ["C", "2i", 0.3327, 0.4058, 0.231], ["C", "2i", 0.4541, 0.3613, 0.3612], ["Br", "2i", 0.1962, 0.3739, 0.8962], ["Br", "2i", 0.2759, 0.8637, 0.9116], ["Br", "2i", 0.266, 0.8506, 0.2644]], "relaxed_in": "r²SCAN+rVV10", "starting_structure": "a measured one from the Crystallography Open Database"}, "values": {"refractive_index_at_long_wavelengths": 1.79, "electronic_permittivity": 3.19, "refractive_index_at_589_nm": 1.82, "refractive_index_at_589_nm_by_polarisation": {"perpendicular to the ab plane": 1.79, "at 5° from b": 1.83, "nearly perpendicular to the bc plane": 1.84}, "birefringence_at_long_wavelengths": 0.05, "birefringence_at_589_nm": 0.056, "abbe_number": 32, "onset_of_direct_absorption_at_1_per_μm_eV": 3.8, "onset_above_band_gap_eV": 0.07, "onset_of_direct_absorption_at_10_per_μm_eV": 5.35, "direct_absorption_at_589_nm_per_μm": 0, "efficiency_of_an_ideal_solar_cell_0.5_μm_thick_by_direct_absorption_percent": 0.3}, "ground_state": {"method": "r²SCAN+rVV10", "program": "dft", "energy_above_hull_meV_per_atom": 60, "magnetic_order": "none"}, "notes_on_the_results": {"notes": ["Every transition is moved up by 1.31 eV, which makes the least direct gap 3.73 eV, as in HSE06. That is also its band gap.", "The transition across r²SCAN+rVV10's least direct gap, at Γ, is weak: its Kane energy 2|p|²/m is 0.29 eV, as a mean over polarisations. The first transition at that point whose mean Kane energy is 1 eV or more lies 2.43 eV higher.", "Some polarisation reaches 1 per μm at 3.74 eV, and at 4.24 eV all of them do, a spread of 0.50 eV. The first polarisation lies at 21° from b and the last nearly perpendicular to the ab plane, 88° apart.", "Up to 11 eV, the mean ε₂, smoothed, has a peak of 4.0 at 9.3 eV."]}, "run_times": {"this_property": ["HSE06 single point with band energies (46 atoms, 24 k-points, bands at 5 k-points): 44 s on 32 vCPUs (AMD EPYC).", "r²SCAN+rVV10 single point with independent-particle optics, 2 runs (46 atoms, 36 k-points): 32 s (1 k-point for the optics, 62 empty bands) and 6.2 min (119 empty bands) on 16 vCPUs (AMD EPYC).", "Together these used 2.2 vCPU-hours."]}}